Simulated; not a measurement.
{"formula": "SmRhSn", "space_group": "P-62m", "property": "electric field gradients and quadrupole couplings", "method": {"name": "r²SCAN", "program": "our DFT code", "known_error": "In our tests on 74 crystals, 83 quadrupole couplings of various elements lay typically 10% from the measured ones, and within 25% four times in five, though small ones can be far off."}, "notes": ["The gradients are for atoms at rest. Vzz is the tensor's principal value of largest size. A site's number counts its element's sites in the structure's order.", "Spin–orbit coupling is left out, which can move the gradients at and beside Sn. In our tests it moved some heavy elements' by next to nothing, and Bi's in Bi₂Se₃ by over half.", "In our tests on five metals of lanthanides with 4f in the core, each relaxed in both codes, our DFT code's and VASP's gradients at atoms other than the lanthanide and Pt differed by up to a quarter, and small ones and their asymmetries by more.", "The remaining notes are on the crystal's structure and ground state.", "Sm is calculated as trivalent, with its 4f electrons held in the core, so their moment and levels are left out. Its PAW file is pslibrary's, regenerated with an added f projector that was set by agreement with VASP.", "The ground state's values with spin–orbit coupling are our DFT code's without it, plus the changes that VASP finds in r²SCAN, since our DFT code can't add it with our PAW files that hold 4f electrons in the core."], "caution": "Some of these results are doubtful; see the notes after them.", "structure": {"cell": {"a": 7.551, "c": 3.948}, "sites": [["Sm", "3f", 0.4101, 0, 0], ["Rh", "1a", 0, 0, 0], ["Rh", "2d", "1/3", "2/3", 0.5], ["Sn", "3g", 0.7438, 0, 0.5]], "relaxed_in": "r²SCAN", "starting_structure": "a calculated one from the Materials Project"}, "values": {"sites": {"Sm": {"Vzz_1e21_V_per_m2": null}, "Rh1": {"Vzz_1e21_V_per_m2": 6.46, "asymmetry": 0.0, "Vzz_axis": "along c"}, "Rh2": {"Vzz_1e21_V_per_m2": 16.9, "asymmetry": 0.0, "Vzz_axis": "along c"}, "Sn": {"Vzz_1e21_V_per_m2": -5.44, "asymmetry": 0.47}}}, "ground_state": {"method": "r²SCAN", "program": "our DFT code", "energy_above_hull_meV_per_atom": 0, "magnetic_order_without_4f_moments": "none"}, "notes_on_the_results": {"notes": ["In 10²¹ V/m², Vzz comes out as −5.64 (asymmetry 0.02) at Sm. That isn't given as a value, since the 4f electrons are frozen as a round shell, which leaves out their own gradient.", "At Rh1, a coarser mesh of k-points changes the gradient by 5%.", "By Löwdin's projections, Rh1's d orbitals hold 8.46 electrons, and dxy + dx²−y² − (dxz + dyz)/2 − dz² is +0.11, with z along the axis of Vzz; Rh2's d orbitals hold 8.48 electrons, and dxy + dx²−y² − (dxz + dyz)/2 − dz² is −0.03, with z along the axis of Vzz. These counts move charge from anions to cations, so they compare only between sites with like neighbours, and to about 0.03 electron. A positive imbalance makes Vzz more positive, but uneven p orbitals, which aren't counted, often outweigh it.", "At Sn, a coarser mesh of k-points may change the gradient by up to a quarter, or by 0.04 × 10²¹ V/m² where it is small.", "The remaining notes are on the crystal's structure and ground state.", "Learned potentials relaxed some other structures of this formula and put them higher, and DFT didn't calculate them, so one may still be lower."]}, "run_times": {"this_property": ["Our DFT code, r²SCAN single point with electric field gradients (9 atoms, 2,541 k-points): 22 s on 16 vCPUs (AMD EPYC).", "Our DFT code, r²SCAN single point with electric field gradients (9 atoms, 1,296 k-points): 34 s on 4 vCPUs (AMD EPYC).", "Our DFT code, r²SCAN single point (9 atoms, 637 k-points): 21 s on 4 vCPUs (AMD EPYC).", "Together these used 9.5 vCPU-minutes."]}}